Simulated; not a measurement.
{"formula": "TiCuSiP", "space_group": "P4/nmm", "property": "Bader charges", "method": {"name": "r²SCAN, with Bader's analysis of the density", "program": "our DFT code", "known_error": "In our tests on over 100 crystals, our DFT code's and VASP's mean charges of an element differed by 0.01 e in the median, and by about 0.3 e at most, in perchlorates, where our DFT code's match a calculation with all the electrons."}, "notes": ["A Bader charge is not an oxidation state: in a salt it's usually smaller, and in an alloy it also counts how the atoms share the space.", "Our own script averages the atoms' charges, and gives any maximum of the density on a bond between two like atoms of a non-metal or metalloid to those atoms.", "Electrons between the atoms, as in an electride, count as an atom's unless the density has a maximum there."], "structure": {"origin_choice": 2, "cell": {"a": 3.47, "c": 9.051}, "sites": [["Ti", "2c", 0.25, 0.25, 0.2762], ["Cu", "2a", 0.75, 0.25, 0], ["Si", "2b", 0.75, 0.25, 0.5], ["P", "2c", 0.25, 0.25, 0.8174]], "relaxed_in": "r²SCAN", "starting_structure": "a calculated one from the Alexandria database"}, "values": {"mean_charges_e": {"Ti": 1.44, "Cu": 0.16, "Si": -0.5, "P": -1.1}, "mean_basin_volumes_Å3": {"Ti": 9.7, "Cu": 10.8, "Si": 16.1, "P": 17.8}}, "ground_state": {"method": "r²SCAN", "program": "our DFT code", "energy_above_hull_meV_per_atom": 70, "magnetic_order": "none"}, "run_times": {"this_property": ["Our DFT code, r²SCAN single point with Bader charges (8 atoms, 784 k-points): 17 s on 4 vCPUs (Intel Xeon)."]}}